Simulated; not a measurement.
{"formula": "Sc4Sb3", "space_group": "C2/m", "property": "electric field gradients and quadrupole couplings", "method": {"name": "r²SCAN", "program": "dft", "known_error": "In our tests on 74 crystals, none a known magnet or with a U, 83 quadrupole couplings lay typically 10% from the measured ones, but small ones can be far off, and in four salts with nearly degenerate d orbitals Fe's Mössbauer splittings were mostly 1.6 to 3 times too large."}, "notes": ["The gradients are for atoms at rest. Vzz is the tensor's principal value of largest size. A coupling is the size of eQVzz/h, for the isotope's tabulated quadrupole moment Q (Stone, IAEA, INDC(NDS)-0833, 2021). A site's number counts its element's sites in the structure's order.", "Spin–orbit coupling is left out, which can move the gradients at and beside Sb. In our tests it moved some heavy elements' by next to nothing, and Bi's in Bi₂Se₃ by over half.", "The gradients are those of the magnetic state, whose order, uneven filling of the orbitals or slight distortion can give a site a gradient or an asymmetry that the structure's symmetry forbids. Where it makes a site's atoms differ, the largest is given. An NQR line leaves out the hyperfine field of that order, which would split it."], "caution": "The crystal's structure or ground state is in some doubt; see the notes after the results.", "structure": {"cell": {"a": 15.733, "b": 4.146, "c": 10.959, "beta": 101.72}, "sites": [["Sc", "2a", 0, 0, 0], ["Sc", "2c", 0, 0, 0.5], ["Sc", "4i", 0.2221, 0, 0.1574], ["Sc", "4i", 0.3451, 0, 0.5507], ["Sc", "4i", 0.4362, 0, 0.2741], ["Sb", "4i", 0.0687, 0, 0.2725], ["Sb", "4i", 0.1845, 0, 0.6539], ["Sb", "4i", 0.365, 0, 0.0141]], "relaxed_in": "r²SCAN", "starting_structure": "a calculated one from the Open Quantum Materials Database"}, "values": {"sites": {"Sc1": {"Vzz_1e21_V_per_m2": -1.97, "asymmetry": 0.19, "isotope": "45Sc", "quadrupole_coupling_size_MHz": 10.5, "highest_NQR_line_MHz": 2.24}, "Sc2": {"Vzz_1e21_V_per_m2": 1.37, "asymmetry": 0.61, "isotope": "45Sc", "quadrupole_coupling_size_MHz": 7.31, "highest_NQR_line_MHz": 1.51}, "Sc3": {"Vzz_1e21_V_per_m2": -2.67, "asymmetry": 0.15, "isotope": "45Sc", "quadrupole_coupling_size_MHz": 14.2, "highest_NQR_line_MHz": 3.04}, "Sc4": {"Vzz_1e21_V_per_m2": -1.7, "asymmetry": 0.44, "isotope": "45Sc", "quadrupole_coupling_size_MHz": 9.04, "highest_NQR_line_MHz": 1.9}, "Sc5": {"Vzz_1e21_V_per_m2": -2.31, "asymmetry": 0.42, "isotope": "45Sc", "quadrupole_coupling_size_MHz": 12.3, "highest_NQR_line_MHz": 2.58}, "Sb1": {"Vzz_1e21_V_per_m2": -0.69, "asymmetry": 0.65, "Vzz_axis": "at 14° to its shortest bond (to Sc)", "isotope": "121Sb", "quadrupole_coupling_size_MHz": 9.01, "highest_NQR_line_MHz": 2.53}, "Sb2": {"Vzz_1e21_V_per_m2": -1.86, "asymmetry": 0.79, "Vzz_axis": "at 19° to its shortest bond (to Sc)", "isotope": "121Sb", "quadrupole_coupling_size_MHz": 24.4, "highest_NQR_line_MHz": 6.67}, "Sb3": {"Vzz_1e21_V_per_m2": -4.3, "asymmetry": 0.77, "Vzz_axis": "towards a neighbouring Sc", "isotope": "121Sb", "quadrupole_coupling_size_MHz": 56.5, "highest_NQR_line_MHz": 15.5}}}, "ground_state": {"method": "r²SCAN", "program": "dft", "energy_above_hull_meV_per_atom": 11, "magnetic_order": "ferromagnetic", "kind_of_order_is_decided_in_this_method": false}, "notes_on_the_results": {"notes": ["By Löwdin's projections, Sb1's p orbital along the axis of Vzz holds 1.36 electrons, and the two across it 1.37 each on average; Sb2's p orbital along the axis of Vzz holds 1.39 electrons, and the two across it 1.37 each on average; Sb3's p orbital along the axis of Vzz holds 1.39 electrons, and the two across it 1.35 each on average. These counts move charge from anions to cations, so they compare only between sites with like neighbours, and to about 0.03 electron. In our tests an imbalance of under 0.2 electron followed the gradient poorly.", "At Sc1, Sc2, Sc3, Sc4 and Sc5, a coarser mesh of k-points may change the gradient by up to a quarter, or by 0.04 × 10²¹ V/m² where it is small.", "The remaining notes are on the crystal's structure and ground state.", "The magnetic order is undecided, since the lowest states are too close to rank with confidence. DFT often gives a metal weak moments that the real one lacks, so this one's may not be real."]}, "run_times": {"this_property": ["r²SCAN single point with electric field gradients, 2 runs (14 atoms, spin-polarised): 2.5 min (288 k-points) and 3.4 min (576 k-points) on 16 vCPUs (Intel Xeon).", "r²SCAN single point (14 atoms, 288 k-points, spin-polarised): 5.3 min on 16 vCPUs (Intel Xeon).", "Together these used 3.0 vCPU-hours."]}}